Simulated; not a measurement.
{"step": "CH2CHCHCCH2* → CH2CCHCCH2* + H*", "face": "NiSi(010)", "about": "Part of a network of reactions for the thermal atomic layer deposition of NiSi on itself. The slab was cut from the crystal at rev-vdW-DF2's lattice (a = 5.156, b = 3.364, c = 5.600 Å), and is 6.7 Å thick, with its lowest 40% of atoms held and Ni and Si outermost. In rev-vdW-DF2 its surface energy is 16% above that of the lowest face that was tried, (111), at chemical potentials midway between those of the film's equilibria with its two neighbouring solids. In rev-vdW-DF2's tests of this slab with Cl, CO and an adatom, a finer k-mesh than the energies' moved an energy of adsorption by up to 0.01 eV (0.9%), a wider cell (where the site was the same) by 0.05 eV (3.9%), and more held layers by 0.03 eV (2.3%), where the percentages are of those energies' mean size. Large adsorbates in the wide cell also shift the top atoms sideways, by up to 0.5 Å, which those tests don't cover. ", "method": "Plane-wave PAW DFT in our DFT code. rev-vdW-DF2 made the structures and vibrations, from starts that learned potentials proposed, and r²SCAN+rVV10, optB88-vdW and RPBE are single points on those structures. optB88-vdW is close kin to rev-vdW-DF2, so their agreement shows little, and RPBE has no dispersion, so it binds large fragments too weakly. A star marks what is adsorbed. Each fragment is alone in its cell on a clean face, where a film that grows is crowded and rough. Energies are electronic, with no zero-point energy unless they say so. The slab is Ni40Si40, with its lowest 32 atoms held, in a cell of 1.16 nm² by 22.5 Å, with a dipole correction. Its k-mesh is 2×2 shifted for structures and 3×3 shifted for energies, which are extrapolated from a Gaussian smearing of 0.2 eV. Each energy had a search for lower electronic states. rev-vdW-DF2's also tested for a magnet, and the other methods have spin only where it found one. Wavenumbers are with the slab held still, so by the reduced mass the stretch of a bond to one of its atoms is too low, by up to about half where that atom is much the lighter. Reactants and products are each at their lowest found, and apart, from runs that aren't among those timed here. Free molecules and solids were relaxed in rev-vdW-DF2 too, in cells and meshes of their own, and each method has one cutoff for them and the slab. Atoms count as bonded within 1.22 times the sum of their covalent radii plus 0.1 Å, and hollows of different stacking aren't told apart.", "search": "The learned potential PET-MAD began 18 scans and 40 guesses with the bonds half made, and refined the lowest, which it also tried at 24 other places. Another learned potential climbed from 32 copies of the lowest tops. DFT tried 1 of the lowest paths, and a lower one may exist. Moves between sites and conformers are taken to be faster than the step. One calculator jumped between all these structures, which is the likely cause of any warning on its trajectory's energy.", "known_errors": ["Against 15 barriers of small molecules on Ru, Rh, Ir and NiAl, derived from measurements (three are those of functionals that match molecular beams, one of them RPBE), the mean absolute error was 0.41 eV (46% of the mean size) in rev-vdW-DF2, 0.50 (55%) in r²SCAN+rVV10, 0.35 (39%) in optB88-vdW and 0.16 (18%) in RPBE. On average rev-vdW-DF2 put the 7 from the gas 0.56 eV (77%) too low, the 5 splittings on the surface 0.29 eV (31%) too low and the 3 recombinations 0.28 eV (22%) too high. In rev-vdW-DF2, 29 differences between them of over 0.2 eV (0.87 on average) were 58% off, and 86% had the right sign. So rev-vdW-DF2 missed our pass mark (0.2 eV and 25%, with differences under 50% off and 85% right in sign). RPBE met it. Trends between faces are barely tested. No measured case had a halogen, a precursor or a large ligand, or was on Mo or a silicide.", "A random 162 steps were searched again on PET-MAD alone, about three times as hard and from another seed. In rev-vdW-DF2 its top was over 0.1 eV lower (about 14% of a typical barrier) in 24, and that much higher in 11. Only 10 of the lower ones were converged saddles that lead to the products, and those were at most 0.5 eV lower.", "As a test of the program alone, VASP made r²SCAN+rVV10 single points on the same structures for 1099 steps of smaller fragments without spin. Its barriers differed from our DFT code's by a mean 0.004 eV (0.6% of their mean size), and by at most 0.03."], "outcome": "On the lowest proposed path DFT couldn't converge this step's saddle, so the barrier is only an estimate, which may be too high or too low. The top is no stationary point: DFT relaxed it with its reacting coordinates held where PET-MAD's path was highest, and with springs on any other bond within the adsorbate that was about to part. ", "reaction_energy_eV": {"rev-vdW-DF2": 0.04, "r²SCAN+rVV10": -0.03, "optB88-vdW": 0.05, "RPBE": 0.1, "range": "0.13 eV, of values near zero (0.08 eV without RPBE)", "signs": "too near zero to tell"}, "in_rev-vdW-DF2": {"apart": {"CH2CHCHCCH2*": "C to 1 Si (×3); C to 1 Ni (×2)", "CH2CCHCCH2*": "C to 1 Si (×2); C to 1 Ni (×2); C to 1 Ni and 1 Si", "H*": "H to 1 Si"}, "at_the_top": {"bonds_to_the_slab_Å": {"C1–Si(s)": [1.94], "C4–Si(s)": [1.87], "C4–Ni(s)": [2.22], "C5–Ni(s)": [2.11], "C7–Ni(s)": [1.98, 2.04], "H8–Ni(s)": [1.5], "C9–Si(s)": [1.96]}, "own_bonds_Å": {"C1–C4": 1.49, "C4–C5": 1.41, "C5–C7": 1.44, "C7–C9": 1.5}, "bader_charge_e": -2.15, "bader_charges_e": {"C1": -0.6, "C4": -0.72, "C5": -0.07, "C7": -0.24, "C9": -0.56}, "work_function_eV": {"clean": 5.01, "with_it": 4.42}, "d_band_centre_of_the_bonded_atoms_when_clean_eV": -1.77, "largest_move_of_a_slab_atom_Å": 0.23, "wavenumbers_cm-1": "704i 169 240 266 283 365 392 420 460 497 556 566 604 691 707 866 952 1000 1030 1060 1078 1121 1184 1253 1374 1381 1386 1825 2910 2919 2969 2971 2987", "structure_Å": "C1 0.00 0.00 1.71; H2 -0.26 0.85 2.36; H3 0.81 -0.57 2.20; C4 -1.18 -0.86 1.41; C5 -2.46 -0.62 1.95; H6 -2.57 0.19 2.68; C7 -3.65 -1.23 1.41; H8 -4.11 -3.04 1.44; C9 -4.93 -0.51 1.70; H10 -5.82 -1.16 1.80; H11 -4.86 0.13 2.59; Si(s) 0.77 0.63 0.05; Si(s) -1.19 -2.09 -0.01; Ni(s) -2.68 -0.29 -0.12; Ni(s) -3.44 -2.73 0.13; Si(s) -4.89 0.55 0.05"}}, "notes": ["No barrier was sought between the gas and its adsorbed state."], "run_times": ["a search for a fragment's poses with the learned potential PET-MAD (91 atoms): 701 s on 16 vCPUs (AMD EPYC).", "a search for a step's saddles with the learned potential PET-MAD (91 atoms): 614 s on 16 vCPUs (Intel Xeon).", "rev-vdW-DF2 search for a saddle and its ends in our DFT code, with the learned potential PET-MAD choosing the steps (91 atoms): 1,666 s on 16 vCPUs (Intel Xeon).", "rev-vdW-DF2 relaxation of a slab in our DFT code (80 atoms): 40 s on 16 vCPUs (Intel Xeon).", "rev-vdW-DF2 single point on a slab in our DFT code, with a search for lower electronic states, 3 runs (80 to 91 atoms): 25 to 358 s each on 16 vCPUs (AMD EPYC, Intel Xeon).", "r²SCAN+rVV10 single point on a slab in our DFT code, with a search for lower electronic states, 2 runs (80 to 91 atoms): 204 to 243 s each on 16 vCPUs (AMD EPYC, Intel Xeon).", "optB88-vdW single point on a slab in our DFT code, with a search for lower electronic states, 2 runs (80 to 91 atoms): 48 to 67 s each on 16 vCPUs (AMD EPYC, Intel Xeon).", "RPBE single point on a slab in our DFT code, with a search for lower electronic states, 2 runs (80 to 91 atoms): 28 to 42 s each on 16 vCPUs (AMD EPYC, Intel Xeon).", "searches for saddles and their ends with a learned potential, and not DFT (91 atoms): 17 s on one shared H100.", "rev-vdW-DF2 force constants of an adsorbate by finite differences in our DFT code, 2 runs (91 atoms): 435 to 948 s each on 16 vCPUs (AMD EPYC, Intel Xeon)."]}